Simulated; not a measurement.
{"formula": "Mg2ScMoO6", "space_group": "P1", "property": "phonon spectrum", "method": {"name": "harmonic phonons by finite displacements in r²SCAN+U", "program": "The DFT code for the forces and phonopy 4.13 for the dynamical matrices, with our own scripts for the force constants, their interpolation and the sums", "known_error": "In our tests of r²SCAN on magnetic insulators, mostly with a U, the highest optical frequency at Γ, without any longitudinal shift, was typically 1% from the measured one and at worst 35% (17 crystals), and the entropy, which lacks the spins' part, up to 22% too low (4). Those tests had phonopy's usual interpolation, and not this one, which hasn't been tested against measurement. It's least sure for the softest sound waves, which it can make too stiff or too soft, and so for the displacements, above all in layers, chains or molecules."}, "notes": ["The force constants are from frozen waves at 8 distinct wavevectors, on a superlattice that is at least 10 Å across.", "The LO–TO splitting is from Born charges and ε∞ found by perturbation theory with PBEsol+U, on the crystal as relaxed in PBEsol+U, with a U of 4.38 eV on Mo, so the longitudinal modes and the highest frequency are less sure than the rest.", "The optical frequencies at Γ are without the shift of the longitudinal modes.", "The sums over the modes are given whether or not the crystal survives to each temperature, and leave out anharmonicity, thermal expansion and the spins' part.", "An instability between the calculated wavevectors could be missed, as could a weak one to a uniform strain.", "The Debye temperature is that of a Debye spectrum with the same mean frequency, and can lie far from the usual one, which rests on the sound waves.", "Wavevectors q are in the reciprocal axes of the conventional cell.", "The remaining notes are on the crystal's structure and ground state.", "The gap in r²SCAN+U may be too narrow, but a U on Mo or W can also open a gap in a crystal that is really a metal.", "r²SCAN+U can choose the wrong magnetic order, or give one to a crystal that really has none.", "A U can give moments to a compound with one d electron that really has none, as it does the metal SrVO₃, and VO₂, whose ions really pair."], "structure": {"cell": {"a": 5.16, "b": 5.182, "c": 5.53, "alpha": 62.11, "beta": 62.74, "gamma": 60.69}, "sites": [["Mg", "1a", 0, 0, 0], ["Mg", "1a", 0.4944, 0.5126, 0.5021], ["Sc", "1a", 0.7894, 0.7923, 0.6393], ["Mo", "1a", 0.2901, 0.306, 0.1204], ["O", "1a", 0.0919, 0.3983, 0.8323], ["O", "1a", 0.1786, 0.9259, 0.3203], ["O", "1a", 0.3876, 0.6948, 0.8248], ["O", "1a", 0.5521, 0.2087, 0.3146], ["O", "1a", 0.6764, 0.0984, 0.8289], ["O", "1a", 0.9053, 0.584, 0.3127]], "relaxed_in": "r²SCAN+U (U = 2.7 eV on Mo)", "starting_structure": "a calculated one from the Alexandria database"}, "values": {"has_imaginary_modes": false, "highest_frequency_cm-1": 817, "optical_frequencies_at_gamma_cm-1": [213, 223, 234, 241, 250, 258, 287, 302, 304, 314, 321, 359, 366, 375, 386, 406, 422, 445, 448, 468, 515, 534, 553, 562, 586, 629, 775], "highest_longitudinal_frequency_at_gamma_cm-1": 817, "frequencies_at_zone_boundary_cm-1": {"q = (1/2, 1/2, 0)": [119, 151, 157, 173, 184, 225, 247, 261, 272, 281, 286, 297, 304, 316, 341, 366, 375, 408, 427, 437, 446, 478, 508, 517, 530, 554, 572, 652, 711, 780], "q = (1/2, 0, 1/2)": [128, 137, 162, 184, 197, 219, 247, 262, 264, 277, 292, 308, 314, 334, 351, 364, 378, 404, 418, 431, 448, 466, 498, 530, 548, 557, 580, 625, 716, 795], "q = (1/2, 1/2, 1/2)": [131, 142, 160, 165, 188, 208, 238, 267, 272, 282, 302, 313, 329, 347, 348, 360, 373, 399, 408, 429, 438, 472, 484, 511, 548, 564, 584, 621, 746, 800], "q = (1/2, 0, 0)": [132, 142, 160, 169, 195, 207, 248, 255, 272, 293, 300, 311, 330, 336, 355, 360, 374, 389, 410, 430, 440, 462, 477, 525, 546, 574, 577, 626, 744, 793], "q = (0, 1/2, 0)": [134, 142, 154, 164, 197, 212, 244, 257, 274, 283, 298, 311, 325, 343, 348, 368, 377, 393, 405, 431, 438, 464, 497, 525, 537, 575, 588, 651, 732, 774], "q = (0, 1/2, 1/2)": [135, 138, 159, 179, 198, 230, 236, 250, 257, 268, 280, 286, 328, 336, 350, 362, 366, 402, 416, 427, 448, 482, 501, 527, 537, 549, 576, 644, 717, 777], "q = (0, 0, 1/2)": [136, 139, 161, 170, 186, 218, 246, 262, 271, 302, 304, 312, 342, 344, 361, 371, 377, 385, 401, 412, 454, 469, 488, 542, 548, 555, 582, 614, 745, 791]}, "dispersion_cm-1": {"(ζ, 0, 0)": {"ζ = 0": [0, 0, 0, 215, 223, 236, 249, 255, 286, 290, 303, 311, 314, 321, 361, 367, 375, 394, 419, 422, 445, 466, 496, 534, 543, 562, 585, 607, 751, 789], "ζ = 1/4*": [76, 84, 147, 191, 216, 223, 239, 254, 273, 285, 294, 315, 323, 340, 346, 370, 386, 392, 410, 429, 432, 471, 485, 527, 550, 563, 583, 615, 748, 791], "ζ = 1/2": [132, 142, 160, 169, 195, 207, 248, 255, 272, 293, 300, 311, 330, 336, 355, 360, 374, 389, 410, 430, 440, 462, 477, 525, 546, 574, 577, 626, 744, 793]}, "(0, ζ, 0)": {"ζ = 0": [0, 0, 0, 215, 227, 236, 249, 251, 262, 294, 302, 304, 320, 338, 361, 366, 380, 390, 417, 423, 448, 453, 515, 522, 549, 560, 583, 627, 735, 779], "ζ = 1/4*": [77, 82, 142, 188, 216, 225, 237, 257, 269, 283, 289, 316, 329, 340, 354, 369, 381, 390, 411, 425, 438, 466, 503, 527, 546, 565, 583, 638, 733, 778], "ζ = 1/2": [134, 142, 154, 164, 197, 212, 244, 257, 274, 283, 298, 311, 325, 343, 348, 368, 377, 393, 405, 431, 438, 464, 497, 525, 537, 575, 588, 651, 732, 774]}, "(0, 0, ζ)": {"ζ = 0": [0, 0, 0, 213, 225, 241, 245, 257, 276, 292, 302, 309, 319, 357, 366, 373, 376, 396, 407, 424, 447, 462, 469, 528, 551, 562, 586, 615, 737, 788], "ζ = 1/4*": [75, 78, 131, 199, 211, 216, 247, 261, 278, 296, 308, 316, 329, 341, 361, 370, 381, 390, 407, 420, 449, 465, 478, 535, 550, 557, 585, 615, 741, 789], "ζ = 1/2": [136, 139, 161, 170, 186, 218, 246, 262, 271, 302, 304, 312, 342, 344, 361, 371, 377, 385, 401, 412, 454, 469, 488, 542, 548, 555, 582, 614, 745, 791]}}, "density_of_states": {"bin_width_cm-1": 50, "percent_of_modes": [0, 1, 5, 9, 7, 13, 12, 11, 10, 7, 7, 7, 3, 0, 3, 3, 0]}, "mean_frequency_cm-1": 380, "mean_frequency_by_element_cm-1": {"Mg": 321, "Sc": 286, "Mo": 257, "O": 437}, "debye_temperature_of_the_mean_frequency_K": 729, "widest_gap_cm-1": 54, "branch_groups": [{"branches": 28, "range_cm-1": [0, 657], "kinetic_energy_percent": {"O": 58, "Mg": 21, "Sc": 11, "Mo": 10}}, {"branches": 1, "range_cm-1": [711, 754], "kinetic_energy_percent": {"O": 88}}, {"branches": 1, "range_cm-1": [770, 817], "kinetic_energy_percent": {"O": 92}}], "zero_point_energy_meV_per_atom": 70.7, "vibrational_free_energy_meV_per_atom": {"50 K": 71, "100 K": 70, "200 K": 64, "298 K": 51, "600 K": -25, "1000 K": -181}, "vibrational_entropy_J_per_K_mol_atoms": {"50 K": 0.4, "100 K": 2.7, "200 K": 9.5, "298 K": 16.2, "600 K": 31.0, "1000 K": 43.1}, "isochoric_heat_capacity_J_per_K_mol_atoms": {"50 K": 1.3, "100 K": 5.9, "200 K": 14.3, "298 K": 18.7, "600 K": 23.0, "1000 K": 24.2}, "isochoric_specific_heat_at_298_K_J_per_g_K": 0.655, "mean_on_site_force_constant_N_per_m": {"Mg": 165, "Sc": 260, "Mo": 524, "O": 206}, "rms_displacement_along_one_axis_at_298_K_Å": {"Mg": 0.074, "Sc": 0.064, "Mo": 0.056, "O": 0.074}, "rms_displacement_along_one_axis_at_0_K_Å": {"Mg": 0.05, "Sc": 0.04, "Mo": 0.031, "O": 0.054}, "rms_displacement_by_axis_at_298_K_Å": {"Mg": {"a": 0.071, "b": 0.072, "c": 0.075}, "Sc": {"a": 0.063, "b": 0.064, "c": 0.065}, "Mo": {"a": 0.057, "b": 0.055, "c": 0.056}, "O": {"a": 0.072, "b": 0.073, "c": 0.076}}}, "ground_state": {"method": "r²SCAN+U", "program": "dft", "energy_above_hull_meV_per_atom": 50, "magnetic_order": "antiferromagnetic"}, "notes_on_the_results": {"notes": ["For the interpolation, each force constant, apart from the dipoles' part, which is summed by Ewald's method, is shared among its pair's periodic images, with weights that fall as the seventh power of their distance, and the shares are then adjusted to meet Born and Huang's conditions of rotational invariance and zero stress. That leaves the modes at the superlattice's own wavevectors as they were calculated.", "The zone's boundary is listed only where a wave doubles the cell. The softest mode there has 50% of its kinetic energy on Mo, 28% on O and 16% on Mg.", "The forces are those of its calculated antiferromagnetic order at 0 K.", "The dispersion's lines are in the reciprocal axes of the conventional cell, and run from Γ up to the wave that doubles the primitive cell. A point with * is interpolated, which is least sure for the lowest branches, and can make a real mode imaginary, or an imaginary one real. At ζ = 0 the longitudinal modes have their shift for that direction."]}, "run_times": {"this_property": ["r²SCAN+U single point, 280 runs (spin-polarised): from 18 s (20 atoms, 108 k-points) to 59 s (40 atoms, 54 k-points) on 16 vCPUs (AMD EPYC), summing to 3.1 h.", "PBEsol+U single point, 4 runs (20 atoms, spin-polarised): from 13 s (24 k-points, light settings) to 33 s (48 k-points) on 4 vCPUs (AMD EPYC), summing to 81 s.", "PBEsol+U single point (20 atoms, 192 k-points, spin-polarised): 38 s on 16 vCPUs (AMD EPYC).", "PBEsol+U search for the lowest filling of the orbitals, 2 runs (20 atoms, 12 k-points, spin-polarised, light settings): 13 to 49 s each on 4 vCPUs (AMD EPYC).", "PBEsol+U relaxation (20 atoms, 48 k-points, spin-polarised, 8 steps): 21 s on 16 vCPUs (AMD EPYC).", "PBEsol+U single point with band energies, 2 runs (20 atoms, 192 k-points, spin-polarised): 39 s (bands at 14 k-points) and 58 s (bands at 134 k-points) on 16 vCPUs (AMD EPYC).", "PBEsol+U DFPT permittivity and Born charges with their ground state (20 atoms, 72 k-points, further k-points of its own for the field's response, spin-polarised): 1.9 min on 16 vCPUs (AMD EPYC).", "phonopy, phonon spectrum and thermal properties from given force constants (10 atoms): 6 s on 4 vCPUs (AMD EPYC).", "phonopy, phonon spectrum and thermal properties from given force constants (10 atoms): 43 s on 1 vCPU (Intel Xeon).", "phonopy, phonon density of states from given force constants (10 atoms): 20 s on 1 vCPU (Intel Xeon).", "phonopy, phonon dispersion from given force constants (10 atoms): 1 s on 1 vCPU (Intel Xeon).", "Together these used 50 vCPU-hours."]}}